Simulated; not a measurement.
{"formula": "NiPO4", "space_group": "Pnma", "property": "magnetic moments under pressure", "method": {"name": "r²SCAN+U (U = 2.4 eV on Ni), from cells of slightly less and more volume with the shape and atoms relaxed, at 0 K", "program": "dft", "known_error": "In our tests of r²SCAN on three strongly magnetic metals, the net moment's fall with pressure was within 12% of the measured one in two of them, but three times too small in YFe₂, and in 29 crystals whose d ln m/d ln V was 1 or more, another meta-GGA found no magnetic order in half, and typically differed by a factor of two in the rest."}, "notes": ["The remaining notes are on the crystal's structure and ground state.", "r²SCAN+U can choose the wrong magnetic order, or give one to a crystal that really has none."], "caution": "The crystal's structure or ground state is in some doubt; see the notes after the results.", "values": {"log_moment_slope_with_log_volume": 1.67, "hydrostatic_bulk_modulus_GPa": 66.5}, "structure": {"cell": {"a": 9.573, "b": 5.632, "c": 4.675}, "sites": [["Ni", "4c", 0.2274, 0.25, 0.0652], ["P", "4c", 0.4102, 0.25, 0.6137], ["O", "4c", 0.0664, 0.25, 0.8273], ["O", "4c", 0.3902, 0.25, 0.2915], ["O", "8d", 0.1639, 0.5389, 0.2701]], "relaxed_in": "r²SCAN+U (U = 2.4 eV on Ni)", "starting_structure": "a calculated one from the Alexandria database"}, "ground_state": {"method": "r²SCAN+U", "program": "dft", "energy_above_hull_meV_per_atom": 149, "magnetic_order": "ferromagnetic"}, "notes_on_the_results": {"notes": ["With 2% less and more volume (steps of 0.02 in ln V), and the shape and atoms relaxed, in the same magnetic order, the pressure changes by +1.42 and −1.24 GPa, which is a bulk modulus of 66.5 GPa. Each 1% of volume changes a by 0.34%, b by 0.32% and c by 0.33%.", "The integral of the spin density's size, which is 0.31 μB per atom, changes by −3.20% when squeezed and by +3.47% when stretched, so d ln m/d ln V is 1.67. The net moment doesn't change.", "The remaining notes are on the crystal's structure and ground state.", "Another structure of this formula, one from the Materials Project in space group P2_1/m, lies 25 meV per atom below the crystal.", "The crystal comes out as a metal with its U, which suits insulators: a U favours moments, and an order of charges or orbitals that would open a gap can be missed."]}, "run_times": {"this_property": ["r²SCAN+U relaxation in a fixed cell, 6 runs (24 atoms, 378 k-points, spin-polarised): from 50 s (2 steps) to 2.0 min (5 steps) on 16 vCPUs (AMD EPYC), summing to 8.1 min."]}}